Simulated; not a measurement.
{"material": "amorphous Al₈₇La₁₃ oxide", "family": "amorphous high-κ oxides", "design": {"base": "Al", "second": "La", "second_percent": 13, "third": null, "third_percent": 0, "fourth": null, "fourth_percent": 0, "nitrogen": 0}, "nominal_atomic_percent": {"Al": 34.8, "La": 5.2, "O": 60.0}, "method": "One cell of this glass, which learned potentials quenched from the melt and DFT then relaxed. One cell's values scatter about the glass's. Springs kept the hot anions from pairing. So fast a quench leaves more disorder than a real glass has, and the composition may really crystallise or unmix. VASP then calculated the cells in r²SCAN+rVV10 at one k-point, without spin. A cell counts as relaxed if no force is over 0.15 eV/Å. A learned potential proposes how the ions follow a strain or a field, and directions in which it slides are pinned. That can leave one cell's modulus a fifth too high. The moduli are Voigt's averages, an upper bound. Neighbours are counted within 1.32 times the cation's usual distance to its three nearest anions, and their means are over the cations. The mean bond length averages each kind of bond's median. The formation energy is from the elements' crystals and molecules, whose runs had their own cutoff and k-meshes, with no correction. The electrons' responses are plain r²SCAN's. The spectrum is of independent electrons on a finer mesh, with the empty bands raised by HSE06's shift. Tauc's line is fitted where α is 30,000 to 200,000 per cm, and no gap is given where it ends well below the cells' lowest transitions. The index is at 633 nm, from ε∞ in a finite field, with that spectrum's dispersion.", "check_against_measurements": {"summary": "Against measurements on dense films and bulk glasses of oxides and oxynitrides, this method's mean error, and its root-mean-square error in a change, were: density 1% low and 5% (45 cases); Young's modulus 18% low and 21% (29 cases); index 1% high and 3% (34 cases); dielectric constant κ 3% low and 37% (76 cases); Tauc gap 13% low and 23% (31 cases, and 1 with no value). Over amorphous materials of all sorts, they were 1% high and 2% for 50 bond lengths, and 1% high and 13% for 53 coordination numbers. No formation energy or thermal conductivity was compared.", "properties": {"density": {"bar": "met", "least_change_taken_as_resolved": "12%"}, "Young's modulus": {"bar": "missed, with an error in a change of 21% (23% among films), against a bar of 11% and 64% for predicting no change", "least_change_taken_as_resolved": "26%"}, "refractive index": {"bar": "missed, with an error in a change of 4.1% among films, against a bar of 3.5% and 19% for predicting no change", "least_change_taken_as_resolved": "7%"}, "dielectric constant κ": {"bar": "missed, with an error in a change of 37% (45% among films), against a bar of 15% and 90% for predicting no change", "least_change_taken_as_resolved": "57%"}, "Tauc gap": {"bar": "missed, with an error in a change of 23%, against a bar of 9% and 39% for predicting no change", "least_change_taken_as_resolved": "26%"}, "mean bond length": {"bar": "missed, with an error in a change of 2.7% among films, against a bar of 2% and 22% for predicting no change", "least_change_taken_as_resolved": "4%"}, "mean coordination number": {"bar": "missed, with an error in a change of 13% (15% among films), against a bar of 10% and 69% for predicting no change", "least_change_taken_as_resolved": "17%"}}}, "atoms_in_the_cell": {"Al": 35, "La": 5, "O": 60}, "density_g_per_cm3": 3.686, "youngs_modulus_gpa": 146.622, "mean_coordination": 4.8, "mean_bond_length_angstrom": 1.921, "formation_energy_ev_per_atom": -3.314, "bulk_modulus_gpa": 103.922, "shear_modulus_gpa": 57.96, "failures": [], "structure_from_the_learned_potential": {"cubic_cell_side_angstrom": 10.548, "positions_angstrom": {"Al": [[3.279, 7.406, 2.723], [7.697, 8.797, 0.527], [7.174, 0.012, 5.665], [7.716, 1.907, 7.682], [1.936, 10.042, 4.406], [4.132, 4.101, 6.656], [2.257, 1.82, 8.126], [3.197, 5.115, 9.357], [2.9, 1.386, 0.86], [7.248, 7.759, 6.429], [3.059, 2.419, 3.841], [9.491, 6.045, 4.865], [8.128, 4.97, 7.066], [0.996, 4.68, 7.209], [3.116, 8.297, 9.552], [4.136, 0.878, 5.774], [6.602, 8.654, 3.389], [6.782, 3.193, 1.452], [9.528, 8.808, 3.068], [8.678, 1.28, 2.611], [1.751, 9.06, 1.382], [9.743, 8.478, 6.196], [5.063, 9.471, 0.6], [6.171, 4.103, 9.046], [10.387, 7.894, 9.512], [5.104, 0.138, 8.195], [2.118, 5.506, 4.847], [5.988, 6.79, 9.266], [7.537, 1.204, 10.188], [1.524, 9.522, 7.095], [2.158, 4.335, 1.939], [4.798, 5.283, 1.219], [9.613, 4.062, 2.539], [5.515, 0.526, 2.732], [0.232, 6.445, 1.701]], "La": [[10.439, 1.792, 5.535], [6.163, 5.195, 4.096], [4.108, 7.48, 6.451], [0.076, 0.428, 10.009], [9.698, 4.229, 9.897]], "O": [[2.626, 8.442, 7.852], [5.568, 10.477, 6.419], [5.32, 9.242, 2.401], [3.097, 6.887, 4.456], [1.349, 8.648, 10.12], [10.15, 6.45, 10.534], [4.802, 6.51, 2.455], [2.193, 1.957, 9.862], [4.479, 0.649, 1.14], [6.099, 7.738, 7.704], [6.818, 10.294, 4.009], [6.905, 1.747, 2.479], [6.254, 7.954, 0.013], [6.643, 0.832, 8.602], [0.031, 8.403, 7.768], [3.967, 2.758, 5.515], [0.498, 5.523, 5.568], [2.379, 8.982, 3.096], [4.412, 9.623, 9.417], [4.319, 1.027, 3.933], [0.533, 9.626, 5.57], [2.348, 4.145, 3.793], [9.745, 4.404, 7.587], [7.313, 5.578, 8.608], [3.014, 9.948, 5.8], [3.41, 8.357, 0.867], [7.976, 8.35, 2.274], [4.003, 6.734, 9.116], [2.811, 2.637, 2.057], [0.18, 8.245, 1.926], [3.247, 4.78, 0.551], [5.288, 5.291, 6.091], [8.147, 9.275, 6.349], [8.705, 6.78, 6.57], [8.201, 4.826, 5.209], [1.099, 0.502, 7.817], [8.224, 4.168, 1.508], [1.932, 6.245, 2.179], [9.111, 8.98, 10.074], [9.514, 10.504, 3.38], [0.444, 4.232, 1.414], [9.517, 2.62, 3.473], [1.598, 0.233, 1.202], [9.593, 7.818, 4.528], [2.725, 5.206, 6.518], [8.92, 1.81, 8.948], [1.746, 1.258, 4.31], [3.828, 1.223, 7.609], [7.016, 3.475, 7.531], [6.437, 7.596, 4.816], [6.836, 10.337, 0.485], [4.387, 4.044, 8.435], [6.687, 2.822, 10.274], [5.748, 5.306, 10.34], [1.501, 5.034, 8.885], [1.446, 2.95, 7.031], [9.802, 5.723, 3.096], [8.941, 1.374, 0.861], [5.444, 3.983, 2.202], [8.139, 1.391, 6.087]]}}, "structure_relaxed_by_dft": {"cubic_cell_side_angstrom": 10.539, "positions_angstrom": {"Al": [[3.292, 7.417, 2.715], [7.688, 8.785, 0.529], [7.169, 0.008, 5.649], [7.71, 1.903, 7.674], [1.931, 10.043, 4.396], [4.136, 4.103, 6.653], [2.261, 1.823, 8.118], [3.185, 5.111, 9.35], [2.894, 1.391, 0.852], [7.243, 7.748, 6.43], [3.07, 2.426, 3.834], [9.486, 6.045, 4.863], [8.113, 4.962, 7.055], [0.997, 4.681, 7.196], [3.111, 8.284, 9.545], [4.135, 0.88, 5.766], [6.578, 8.634, 3.384], [6.764, 3.183, 1.45], [9.518, 8.796, 3.069], [8.674, 1.277, 2.61], [1.742, 9.047, 1.38], [9.736, 8.48, 6.192], [5.053, 9.46, 0.598], [6.163, 4.089, 9.042], [10.376, 7.89, 9.497], [5.105, 0.13, 8.186], [2.129, 5.523, 4.837], [5.988, 6.778, 9.265], [7.535, 1.191, 10.181], [1.528, 9.517, 7.082], [2.16, 4.339, 1.939], [4.798, 5.286, 1.219], [9.597, 4.065, 2.537], [5.509, 0.519, 2.725], [0.234, 6.436, 1.702]], "La": [[10.434, 1.792, 5.537], [6.157, 5.175, 4.096], [4.114, 7.492, 6.456], [0.081, 0.418, 9.993], [9.682, 4.242, 9.876]], "O": [[2.615, 8.428, 7.847], [5.566, 10.466, 6.41], [5.294, 9.227, 2.4], [3.115, 6.9, 4.456], [1.348, 8.631, 10.11], [10.139, 6.453, 10.53], [4.813, 6.511, 2.451], [2.186, 1.97, 9.852], [4.471, 0.649, 1.137], [6.103, 7.734, 7.713], [6.803, 10.276, 3.997], [6.9, 1.739, 2.476], [6.243, 7.943, 0.022], [6.648, 0.819, 8.596], [0.027, 8.4, 7.76], [3.973, 2.756, 5.519], [0.505, 5.518, 5.559], [2.373, 8.982, 3.091], [4.406, 9.609, 9.408], [4.321, 1.03, 3.928], [0.533, 9.623, 5.562], [2.378, 4.158, 3.79], [9.736, 4.384, 7.565], [7.315, 5.566, 8.606], [3.007, 9.945, 5.796], [3.402, 8.347, 0.867], [7.962, 8.337, 2.277], [4.002, 6.722, 9.116], [2.798, 2.637, 2.054], [0.176, 8.238, 1.925], [3.245, 4.785, 0.551], [5.308, 5.287, 6.107], [8.139, 9.265, 6.341], [8.697, 6.765, 6.567], [8.199, 4.819, 5.198], [1.106, 0.505, 7.807], [8.203, 4.163, 1.513], [1.936, 6.246, 2.189], [9.102, 8.978, 10.069], [9.505, 10.492, 3.382], [0.441, 4.243, 1.417], [9.507, 2.621, 3.474], [1.599, 0.229, 1.187], [9.587, 7.813, 4.53], [2.731, 5.206, 6.508], [8.921, 1.817, 8.936], [1.751, 1.268, 4.312], [3.828, 1.216, 7.604], [7.002, 3.467, 7.524], [6.427, 7.593, 4.822], [6.824, 10.324, 0.491], [4.373, 4.036, 8.434], [6.672, 2.806, 10.268], [5.75, 5.291, 10.336], [1.49, 5.043, 8.872], [1.451, 2.952, 7.024], [9.788, 5.726, 3.095], [8.937, 1.362, 0.856], [5.425, 3.973, 2.202], [8.131, 1.389, 6.076]]}}, "run_times": ["melt and quench on the learned potential PET-MAD-S 1.6 (with VASP's single points, to correct its pressure), 6 runs (100 atoms): 4,754 to 7,285 s each on 4 vCPUs (AMD EPYC).", "r²SCAN+rVV10 relaxation in VASP, 6 runs (100 atoms): 277 to 762 s each on 16 vCPUs (AMD EPYC, Intel Xeon).", "r²SCAN response to a field in VASP, 4 runs (100 atoms): 789 to 1,245 s each on 16 vCPUs (AMD EPYC, Intel Xeon).", "r²SCAN+rVV10 force constants in VASP, 4 runs (100 atoms): 609 to 1,148 s each on 16 vCPUs (AMD EPYC, Intel Xeon).", "r²SCAN+rVV10 elastic constants in VASP, 6 runs (100 atoms): 857 to 1,275 s each on 16 vCPUs (AMD EPYC, Intel Xeon).", "HSE06 levels in VASP, 4 runs (100 atoms): 138 to 175 s each on 16 vCPUs (AMD EPYC, Intel Xeon).", "r²SCAN optical spectrum in VASP, 4 runs (100 atoms): 530 to 667 s each on 16 vCPUs (Intel Xeon)."]}